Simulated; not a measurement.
{"formula": "MgVSn4", "space_group": "I4/mcm", "property": "magnetic moments under pressure", "method": {"name": "r²SCAN, from cells of slightly less and more volume with the shape and atoms relaxed, at 0 K", "program": "dft", "known_error": "In our tests of r²SCAN on three strongly magnetic metals, the net moment's fall with pressure was within 12% of the measured one in two of them, but three times too small in YFe₂, and in 29 crystals whose d ln m/d ln V was 1 or more, another meta-GGA found no magnetic order in half, and typically differed by a factor of two in the rest."}, "notes": ["The values leave out spin–orbit coupling.", "The remaining notes are on the crystal's structure and ground state.", "r²SCAN puts grey tin, the reference for Sn, about 0.1 eV per atom too far below white tin, the metal (against the real difference in Mehl et al., arXiv:2010.07168). So a metal's formation energy can be about 0.1 eV too high for each Sn atom, as our fit to measured intermetallics also finds, with a wide scatter. That changes its energy above the hull only where elemental Sn is a competing phase.", "r²SCAN can give a metal moments that are too large, or that the real one lacks, and can choose the wrong order."], "values": {"log_moment_slope_with_log_volume": 0.57, "hydrostatic_bulk_modulus_GPa": 63.0}, "structure": {"cell": {"a": 6.901, "c": 11.62}, "sites": [["Mg", "4c", 0, 0, 0], ["V", "4a", 0, 0, 0.25], ["Sn", "16l", 0.156, 0.656, 0.1379]], "relaxed_in": "r²SCAN", "starting_structure": "a calculated one from the Alexandria database"}, "ground_state": {"method": "r²SCAN", "program": "dft", "energy_above_hull_meV_per_atom": 85, "magnetic_order": "ferromagnetic"}, "notes_on_the_results": {"notes": ["With 2% less and more volume (steps of 0.02 in ln V), and the shape and atoms relaxed, in the same magnetic order, the pressure changes by +1.32 and −1.20 GPa, which is a bulk modulus of 63.0 GPa. Each 1% of volume changes a by 0.35% and c by 0.31%.", "The integral of the spin density's size, which is 0.56 μB per atom, changes by −1.14% when squeezed and by +1.15% when stretched, so d ln m/d ln V is 0.57. The net moment changes by −0.005 and +0.005 μB per formula unit."]}, "run_times": {"this_property": ["r²SCAN relaxation in a fixed cell, 5 runs (12 atoms, 7×7×7 k-mesh, spin-polarised): from 11 s (1 step) to 16 s (3 steps) on 16 vCPUs (AMD EPYC), summing to 71 s."]}}